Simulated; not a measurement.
{"series": "The residual resistivity of amorphous Ti–Si–O with about 40 at.% O", "what_changes": "the share of Si, in place of Ti", "about": "These values are gathered from the members' own records, and the series may have further members that aren't given here. A pair of members is compared in the methods that have both. The methods disagree on it if two put it in opposite orders, each by more than any stated margin, and it's otherwise too close to tell if one is within that margin. Signs are counted likewise. A percentage is null where the mean size is within the margin. Agreement between methods doesn't show that they're right.", "quantities": [{"quantity": "the residual resistivity, in µΩ·cm", "methods_and_checks": ["The Kubo–Greenwood formula on plane-wave DFT in VASP, with our own extrapolation from an added scattering rate η to none, in three glasses of about 140 atoms that a learned potential quenched, with their atoms at rest after relaxations by a learned potential and then PBEsol. The cells' scatter leaves a value unsure by several per cent or more, in all the methods alike, so close members' order is unsure. We haven't tested the size of the glass's cell, or the speed of its quench. This method missed its lab check on glasses. r²SCAN (or PBEsol, for one with moments) was off by a factor of 1.5 on average, where our limit for passing is 1.35, against the measured resistivities of 14 amorphous alloys of transition metals with Si, Al or N. It was too low for 12 of them, and sevenfold too low for the richest in Si. It also put two of Ti with Si in the wrong order, among three pairs that differ only in composition. All were of two elements, only one had N, and none had Cu, Ru, Rh, Ir, B, C, O or two transition metals."], "members": [{"member": "12.1 at.% Si", "note": "Above about 300 µΩ·cm, localisation and the functionals' too small gaps matter, so the true value may be far higher.", "r²SCAN": 334.0, "PBEsol": 302.0, "LDA": 297.0}, {"member": "24.3 at.% Si", "note": "Above about 300 µΩ·cm, localisation and the functionals' too small gaps matter, so the true value may be far higher. In our lab check, glasses with 65% of Si or more came out too low, by up to sevenfold. Its elements have begun to part, on the scale of the whole cell, so the value may depend on the cell's size.", "r²SCAN": 386.0, "PBEsol": 355.0, "LDA": 351.0}], "agreement": {"margin": 10.0, "all methods": {"on_each_member's_sign": {"agree": 2, "disagree": 0}, "on_each_pair's_order": {"agree": 1, "disagree": 0}}, "PBEsol against r²SCAN": {"on_each_member's_sign": {"agree": 2, "disagree": 0}, "on_each_pair's_order": {"agree": 1, "disagree": 0}, "mean_difference": -31.5, "mean_absolute_difference_as_percent_of_the_mean_size": 8.8, "mean_absolute_difference_in_changes_between_members_as_percent_of_their_mean_size": 1.9}, "LDA against r²SCAN": {"on_each_member's_sign": {"agree": 2, "disagree": 0}, "on_each_pair's_order": {"agree": 1, "disagree": 0}, "mean_difference": -36.0, "mean_absolute_difference_as_percent_of_the_mean_size": 10.0, "mean_absolute_difference_in_changes_between_members_as_percent_of_their_mean_size": 3.8}}}]}